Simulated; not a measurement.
{"formula": "K2Pb2O3", "space_group": "I2_13", "property": "band gap", "method": {"name": "HSE06, without phonons or spin–orbit coupling, but for the values that name the coupling", "program": "dft", "known_error": "In our tests on 56 compounds of Tl, Pb or Bi, HSE06 without spin–orbit coupling missed the measured gap by 0.5 eV on average, and was usually too wide."}, "notes": ["HSE06's band edges were sought on its k-mesh, at points where the ground state's bands lie at or near their edges, and where its own levels pointed to a narrower gap. So a place that symmetry doesn't fix is usually taken from those bands, and is only rough.", "The change that spin–orbit coupling makes to the gap is from HSE06 made self-consistent with it.", "In our tests on 16 gaps under 4 eV, HSE06 with the coupling was 0.2 eV narrower than measured on average, and it can be 1 eV narrower in an ionic crystal.", "Coordinates of k are in the reciprocal axes of the conventional cell."], "caution": "The crystal's structure or ground state is in some doubt; see the notes after the results.", "structure": {"cell": {"a": 8.45}, "sites": [["K", "8a", 0.0239, 0.0239, 0.0239], ["Pb", "8a", 0.2567, 0.2567, 0.2567], ["O", "12b", 0.2858, 0, 0.25]], "relaxed_in": "r²SCAN", "starting_structure": "a measured one from the Crystallography Open Database"}, "values": {"band_gap_eV": 2.34, "gap_type": "indirect", "valence_top_at": "H", "conduction_bottom_at": "near k = (0.56, 0, 0)", "least_direct_gap_eV": 2.44, "least_direct_gap_at": "H", "band_gap_with_spin_orbit_eV": 1.75, "gap_type_with_spin_orbit": "indirect, but nearly direct", "least_direct_gap_with_spin_orbit_eV": 1.77}, "ground_state": {"method": "r²SCAN", "program": "dft", "energy_above_hull_meV_per_atom": 0, "band_gap_eV": 1.99, "band_gap_with_spin_orbit_eV": 1.4, "magnetic_order": "none"}, "notes_on_the_results": {"notes": ["The remaining notes are on the crystal's structure and ground state.", "Learned potentials relaxed some other structures of this formula and put them higher, and DFT didn't calculate them, so one may still be lower."]}, "run_times": {"this_property": ["HSE06 single point with band energies, 2 runs (14 atoms): 27 s (3×3×3 k-mesh, bands at 3 k-points) and 33 s (32 k-points, bands at 1 k-point) on 16 vCPUs (AMD EPYC).", "HSE06+SOC single point with band energies (14 atoms, 3×3×3 k-mesh, bands at 3 k-points): 2.3 min on 32 vCPUs (AMD EPYC).", "Together these used 91 vCPU-minutes."]}}